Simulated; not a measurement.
{"formula": "KYMnSe3", "space_group": "Cmcm", "property": "relaxed structure and formation energy", "method": {"name": "r²SCAN+rVV10", "program": "dft"}, "notes": ["A learned potential took the relaxation's first steps, and DFT finished it. No distortion of lower symmetry was looked for, except any that an order of spins or orbitals brings, so the crystal may be unstable against one.", "The hull is built from a list of measured and predicted phases of these elements, in the same method. Most of those were relaxed by a learned potential and then loosely by DFT, which in a few left the potential's cell as it was.", "In our tests the cohesive energies of 22 transition metals missed by 0.4 eV per atom on average, and a compound carries its elements' errors in proportion.", "A label such as Se1 counts that element's sites, in the structure's order.", "Our list of phases has no other structure of this formula, so none was compared.", "Its gap is called direct or indirect in the zone of the magnetic cell, which is twice as large as the crystal's primitive cell and folds its bands.", "Without a U, the gap in r²SCAN+rVV10 of a compound with moments on an open d shell can be several times too narrow.", "r²SCAN+rVV10 can choose the wrong magnetic order, or give one to a crystal that really has none."], "structure": {"cell": {"a": 4.143, "b": 14.411, "c": 10.968}, "sites": [["K", "4c", 0, 0.2551, 0.25], ["Y", "4a", 0, 0, 0], ["Mn", "4c", 0, 0.5372, 0.25], ["Se", "4c", 0, 0.9344, 0.25], ["Se", "8f", 0, 0.3701, 0.5604]], "relaxed_in": "r²SCAN+rVV10", "before_relaxation": {"source": "a calculated one from the Alexandria database", "space_group": "Cmcm", "cell": {"a": 4.191, "b": 14.931, "c": 11.066}, "sites": [["K", "4c", 0, 0.253, 0.25], ["Y", "4a", 0, 0, 0], ["Mn", "4c", 0, 0.5345, 0.25], ["Se", "4c", 0, 0.934, 0.25], ["Se", "8f", 0, 0.3748, 0.5624]]}}, "values": {"formation_energy_eV_per_atom": -1.659, "energy_above_hull_meV_per_atom": 24, "cohesive_energy_eV_per_atom": 4.46, "band_gap_eV": 2.04, "gap_is_direct": false, "least_direct_gap_eV": 2.1, "density_g_per_cm3": 4.26, "volume_Å3_per_atom": 27.29, "magnetic_order": "antiferromagnetic", "kind_of_order_is_decided_in_this_method": true, "net_moment_μB_per_formula_unit": 0.0, "dimensions_of_bonding": 3, "is_polar": false, "nearest_neighbours_Å": {"Mn–Se": 2.47, "Y–Se": 2.87, "K–Se": 3.31}, "neighbours": {"K": "8 Se (2 at 3.31, 4 at 3.45 and 2 at 3.79 Å) and 2 Mn at 3.76 Å", "Y": "6 Se (4 at 2.87 and 2 at 2.90 Å) [YSe₆ octahedron]", "Mn": "4 Se (2 at 2.47 and 2 at 2.55 Å) [MnSe₄ tetrahedron, angles 108 to 115°]", "Se1": "2 Mn at 2.55 Å (109° apart), 2 Y at 2.90 Å and 2 K at 3.31 Å", "Se2": "1 Mn at 2.47 Å, 2 Y at 2.87 Å and 3 K (2 at 3.45 and 1 at 3.79 Å)"}, "shortest_distances_of_other_pairs_Å": {"Y–Mn": 3.48}, "lowest_mixture_of_other_formulas": [{"formula": "KYSe2", "space_group": "R-3m", "share_of_atoms": 0.667, "formation_energy_eV_per_atom": -2.06, "structure_is_by_analogy": true}, {"formula": "MnSe", "space_group": "P6_3/mmc", "share_of_atoms": 0.333, "formation_energy_eV_per_atom": -0.93, "structure_is_from": "the Materials Project"}], "energy_above_that_mixture_meV_per_atom": 24}, "notes_on_the_results": {"notes": ["Through its 6 Se, Y shares edges with 2 Y and 4 Mn, and corners with 2 Y (Y–Se–Y 142°). Through its 4 Se, Mn shares edges with 4 Y, and corners with 2 Mn (Mn–Se–Mn 109°). That count leaves out K.", "The formation energy is relative to bcc K, hcp Y (ferromagnetic in r²SCAN+rVV10, unlike the real metal; the moments lower that metal by about 40 meV per Y atom), antiferromagnetic δ-Mn (lower in r²SCAN+rVV10 than its usual form) and trigonal Se."], "on_the_method": {"known_error": "On compounds with a large volume per atom in our tests, it missed measured formation enthalpies by 0.06 eV per atom and volumes by 1.7% on average. Its competing phases and elements may have used any of our builds. Put on one zero, their energies agreed within 0.13 meV per atom in nine of ten, but about one magnetic run in fifty ended in another state."}}, "run_times": {"relaxation_and_ground_state": ["The learned potential PET-OMat, first guess at the structure, which DFT may not use (12 atoms): 15 s on 4 vCPUs (AMD EPYC).", "r²SCAN+rVV10 single point, 7 runs (spin-polarised): from 18 s (12 atoms, 24 k-points, light settings) to 37 s (24 atoms, 12 k-points, light settings) on 4 vCPUs (Intel Xeon), summing to 3.1 min.", "r²SCAN+rVV10 single point, 7 runs (spin-polarised): from 11 s to 28 s (both of those: 24 atoms, 12 k-points, light settings) on 16 vCPUs, summing to 2.1 min.", "r²SCAN+rVV10 relaxation, 2 runs (spin-polarised): 19 s (12 atoms, 48 k-points, 6 steps) and 43 s (24 atoms, 20 k-points, 5 steps) on 16 vCPUs (Intel Xeon).", "r²SCAN+rVV10 single point with band energies, 3 runs (24 atoms, 60 k-points, spin-polarised): from 1.9 min (bands at 70 k-points) to 2.0 min (bands at 51 k-points) on 16 vCPUs (Intel Xeon), summing to 5.7 min.", "Together these used 2.6 vCPU-hours."]}}